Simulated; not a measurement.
{"formula": "V4WRu3", "space_group": "Pmmm", "property": "magnetic moments under pressure", "method": {"name": "r²SCAN, from cells of slightly less and more volume with the shape and atoms relaxed, at 0 K", "program": "dft", "known_error": "In our tests of r²SCAN on three strongly magnetic metals, the net moment's fall with pressure was within 12% of the measured one in two of them, but three times too small in YFe₂, and in 29 crystals whose d ln m/d ln V was 1 or more, another meta-GGA found no magnetic order in half, and typically differed by a factor of two in the rest."}, "notes": ["The values leave out spin–orbit coupling.", "The remaining notes are on the crystal's structure and ground state.", "r²SCAN can give a metal moments that are too large, or that the real one lacks, and can choose the wrong order."], "structure": {"cell": {"a": 3.01, "b": 4.256, "c": 8.512}, "sites": [["V", "1a", 0, 0, 0], ["V", "1c", 0, 0, 0.5], ["V", "2r", 0, 0.5, 0.2486], ["W", "1f", 0.5, 0.5, 0], ["Ru", "1h", 0.5, 0.5, 0.5], ["Ru", "2s", 0.5, 0, 0.2549]], "relaxed_in": "r²SCAN", "starting_structure": "a calculated one from the Alexandria database"}, "values": {"log_moment_slope_with_log_volume": 5.86, "hydrostatic_bulk_modulus_GPa": 260}, "ground_state": {"method": "r²SCAN", "program": "dft", "energy_above_hull_meV_per_atom": 20, "magnetic_order": "ferromagnetic"}, "notes_on_the_results": {"notes": ["With 2% less and more volume (steps of 0.02 in ln V), and the shape and atoms relaxed, in the same magnetic order, the pressure changes by +5.45 and −4.97 GPa, which is a bulk modulus of 260 GPa. Each 1% of volume changes a by 0.33%, b by 0.33% and c by 0.33%.", "The integral of the spin density's size, which is 0.32 μB per atom, changes by −11.26% when squeezed and by +12.18% when stretched, so d ln m/d ln V is 5.86. The net moment changes by −0.081 and +0.078 μB per formula unit."]}, "run_times": {"this_property": ["r²SCAN relaxation in a fixed cell, 6 runs (8 atoms, 800 k-points, spin-polarised): from 30 s to 62 s (both of those: 3 steps) on 16 vCPUs (Intel Xeon), summing to 4.2 min."]}}